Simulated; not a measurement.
{"formula": "MnRh5Al4", "space_group": "P4/mmm", "property": "Bader charges", "method": {"name": "r²SCAN, with Bader's analysis of the density", "program": "our DFT code", "known_error": "In our tests on over 100 crystals, our DFT code's and VASP's mean charges of an element differed by 0.01 e in the median, and by about 0.3 e at most, in perchlorates, where our DFT code's match a calculation with all the electrons."}, "notes": ["Sites are numbered by element in the order of the structure's list, and are given only where an element's atoms differ by 0.05 e or more.", "A Bader charge is not an oxidation state: in a salt it's usually smaller, and in an alloy it also counts how the atoms share the space.", "Our own script averages the atoms' charges, and gives any maximum of the density on a bond between two like atoms of a non-metal or metalloid to those atoms.", "Electrons between the atoms, as in an electride, count as an atom's unless the density has a maximum there.", "The remaining notes are on the crystal's structure and ground state.", "r²SCAN can give a metal moments that are too large, or that the real one lacks, and can choose the wrong order."], "structure": {"cell": {"a": 2.987, "c": 15.008}, "sites": [["Mn", "1a", 0, 0, 0], ["Rh", "1d", 0.5, 0.5, 0.5], ["Rh", "2h", 0.5, 0.5, 0.1066], ["Rh", "2h", 0.5, 0.5, 0.3029], ["Al", "2g", 0, 0, 0.1994], ["Al", "2g", 0, 0, 0.4001]], "relaxed_in": "r²SCAN", "starting_structure": "a calculated one from the Alexandria database"}, "values": {"mean_charges_e": {"Mn": 0.82, "Rh": -1.83, "Al": 2.08}, "charges_of_unlike_sites_e": {"Rh1": -2.02, "Rh2": -1.57, "Rh3": -1.99}, "mean_basin_volumes_Å3": {"Mn": 10.5, "Rh": 20.6, "Al": 5.1}}, "ground_state": {"method": "r²SCAN", "program": "our DFT code", "energy_above_hull_meV_per_atom": 11, "magnetic_order": "ferromagnetic"}, "run_times": {"this_property": ["Our DFT code, r²SCAN single point with Bader charges (10 atoms, 648 k-points, spin-polarised): 85 s on 4 vCPUs (AMD EPYC)."]}}